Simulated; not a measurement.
{"formula": "In3CrS6", "space_group": "R3", "property": "orbital make-up of the electronic states", "method": {"name": "r²SCAN, with Löwdin's projections of the states", "program": "our DFT code", "known_error": "In our tests on 61 crystals, our DFT code and VASP agreed within 0.05 eV on a centre and 1 point on a share nine times in ten, but another choice of orbitals often changes a share by 10 to 60% of itself, and typically moves a centre by 0.1 eV, or by 0.3 for an early metal's d and 0.7 for a metal's p."}, "notes": ["Our DFT code projects the states on free atoms' orbitals, made orthogonal by Löwdin's method, and our own script averages over energy, so counts and shares are approximate.", "A shell's centre is the mean energy of the middle 80% of its filled states, over all its element's atoms, and its marks are the means around their 10% and 90% points. Its count includes its share of the bonds, so a formally empty shell has one too.", "Energies are from the valence-band top, and states are counted down to −17 eV. A shell may have gaps between its marks, so its centre is a mean and needn't be a level. Weight in a distant band can pull a mark far out, and the centre too.", "The shares of the highest filled and the lowest empty state are means over any states that are degenerate with them. Those within 0.3 eV can differ, since a flatter band nearby can outweigh that state.", "The rest of the states lies in shells that aren't named, such as most elements' outer s, or in no orbital, as between the atoms. Most metals' empty p shells aren't projected on, so their neighbours' counts and shares take in part of that weight.", "These states are calculated without spin–orbit coupling, which would split In 5p.", "The remaining notes are on the crystal's structure and ground state.", "r²SCAN can choose the wrong magnetic order, or give one to a crystal that really has none."], "caution": "The crystal's structure or ground state is in some doubt; see the notes after the results.", "values": {"filled_shells": {"In 5s": {"electrons_per_atom": 0.9, "centre_eV": -5.84, "lower_mark_eV": -12.6, "upper_mark_eV": -2.3}, "In 5p": {"electrons_per_atom": 1.5, "centre_eV": null, "lower_mark_eV": null, "upper_mark_eV": -1.3}, "Cr 3d": {"electrons_per_atom": 4.6, "centre_eV": -1.83, "lower_mark_eV": -4.6, "upper_mark_eV": -0.4}, "S 3p": {"electrons_per_atom": 4.7, "centre_eV": -2.22, "lower_mark_eV": -5.0, "upper_mark_eV": -0.4}}, "shares_within_0.3_eV_of_the_valence_band_top_percent": {"S 3p": 81, "Cr 3d": 14, "In 5p": 2, "the rest": 2}, "shares_within_0.3_eV_of_the_conduction_band_bottom_percent": {"Cr 3d": 45, "S 3p": 28, "In 5s": 13, "In 5p": 3, "the rest": 11}, "shares_of_the_highest_filled_state_percent": {"S 3p": 88, "Cr 3d": 8, "In 5p": 1, "the rest": 2}, "shares_of_the_lowest_empty_state_percent": {"Cr 3d": 47, "S 3p": 24, "In 5s": 14, "In 5p": 3, "the rest": 12}}, "structure": {"cell": {"a": 6.464, "c": 17.321}, "sites": [["In", "3a", 0, 0, 0], ["In", "3a", 0, 0, 0.2067], ["In", "3a", 0, 0, 0.4897], ["Cr", "3a", 0, 0, 0.6961], ["S", "9b", 0.0362, 0.3405, 0.7677], ["S", "9b", 0.0456, 0.6694, 0.2717]], "relaxed_in": "r²SCAN", "starting_structure": "a calculated one from the Alexandria database"}, "ground_state": {"method": "r²SCAN", "program": "our DFT code", "energy_above_hull_meV_per_atom": 40, "magnetic_order": "antiferromagnetic"}, "notes_on_the_results": {"notes": ["Part of In 5p lies far down, among the s bands, which pull its lower mark down to −12.7 eV, and can pull its centre too, which comes out at −6.00 eV, so neither is given as a value.", "The remaining notes are on the crystal's structure and ground state.", "Without a U, the gap in r²SCAN of a compound with moments on an open d shell can be several times too narrow."]}, "run_times": {"this_property": ["Our DFT code, r²SCAN single point with density of states (20 atoms, 75 k-points, 600-point k-mesh for the density of states, spin-polarised): 4.0 min on 16 vCPUs (AMD EPYC)."]}}